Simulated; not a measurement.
{"formula": "Ba2UMoO6", "space_group": "Fm-3m", "property": "band gap", "method": {"name": "HSE06, without phonons or spin–orbit coupling", "program": "dft", "known_error": "We have no test on such magnets, and in our tests on four magnetic dioxides of actinides HSE06 missed the measured gap by 0.3 eV on average."}, "notes": ["Whether the gap is direct is judged in the zone of the magnetic cell, which is twice as large as the crystal's primitive cell and folds its bands.", "Spin–orbit coupling, which is left out, splits a partly filled f shell, and may change this gap markedly.", "An atomic sphere holds only a third to three quarters of a 4d or 5d ion's spin.", "The remaining notes are on the crystal's structure and ground state.", "The ground state's moments on uranium are the spins alone, without the orbital moments that spin–orbit coupling brings. The real moments on uranium, and their order, may be quite different, or they may vanish.", "The gap in r²SCAN+U may be too narrow, but a U on Mo or W can also open a gap in a crystal that is really a metal.", "r²SCAN+U can choose the wrong magnetic order, or give one to a crystal that really has none."], "caution": "Some of these results are doubtful; see the notes after them.", "values": {"band_gap_eV": 2.07, "gap_type": "indirect", "least_direct_gap_eV": 2.43, "band_gap_with_spin_orbit_eV": null, "sizes_of_the_largest_moments_within_atomic_spheres_μB": {"Mo": 1.63, "U": 0.9}}, "structure": {"cell": {"a": 8.518}, "sites": [["Ba", "8c", 0.25, 0.25, 0.25], ["U", "4a", 0, 0, 0], ["Mo", "4b", 0.5, 0.5, 0.5], ["O", "24e", 0.2516, 0, 0]], "relaxed_in": "r²SCAN+U (U = 1 eV on uranium and 2.7 eV on Mo)", "starting_structure": "a calculated one from the Alexandria database"}, "ground_state": {"method": "r²SCAN+U", "program": "dft", "energy_above_hull_meV_per_atom": 0, "band_gap_eV": 1.97, "band_gap_with_spin_orbit_eV": 1.89, "magnetic_order": "antiferromagnetic"}, "notes_on_the_results": {"notes": ["HSE06 can hold up moments and open a false gap in a compound of a 4d or 5d metal that is really a metal, as many ruthenates and molybdates are.", "HSE06 with spin–orbit coupling isn't set up here for magnets. The change that the coupling makes in r²SCAN+U would leave a gap of 1.99 eV, but what it does to this partly filled shell there needn't hold in HSE06.", "The remaining notes are on the crystal's structure and ground state.", "The lowest calculated mixture of competing phases rests on the fitted energy of Mo, with which that metal's compounds are usually off by 0.1 eV for each of its atoms, and seldom by over 0.3. Alloys and other metal-rich compounds of Mo are left out in r²SCAN+U, and one of them might lower the mixture."]}, "run_times": {"this_property": ["HSE06 single point with band energies, 2 runs (20 atoms, 32 k-points, bands at 2 k-points, spin-polarised): 3.0 to 3.7 min each on 16 vCPUs (AMD EPYC).", "PBEsol+U single point, 2 runs (20 atoms, 8 k-points, spin-polarised): 12 to 14 s each on 4 vCPUs (AMD EPYC).", "PBEsol+U search for the lowest filling of the orbitals (20 atoms, 8 k-points, spin-polarised, light settings): 51 s on 4 vCPUs (Intel Xeon).", "Together these used 1.9 vCPU-hours."]}}